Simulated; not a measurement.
{"formula": "CdInF5", "space_group": "C2/c", "property": "Bader charges", "method": {"name": "r²SCAN, with Bader's analysis of the density", "program": "our DFT code", "known_error": "In our tests on over 100 crystals, our DFT code's and VASP's mean charges of an element differed by 0.01 e in the median, and by about 0.3 e at most, in perchlorates, where our DFT code's match a calculation with all the electrons."}, "notes": ["A Bader charge is not an oxidation state: in a salt it's usually smaller, and in an alloy it also counts how the atoms share the space.", "Our own script averages the atoms' charges, and gives any maximum of the density on a bond between two like atoms of a non-metal or metalloid to those atoms.", "The remaining notes are on the crystal's structure and ground state.", "The gap of a halide in r²SCAN is typically 25 to 35% too narrow, by our tests."], "values": {"mean_charges_e": {"Cd": 1.56, "In": 2.22, "F": -0.76}, "mean_basin_volumes_Å3": {"Cd": 14.5, "In": 11.3, "F": 16.4}}, "structure": {"cell": {"a": 9.194, "b": 6.66, "c": 7.942, "beta": 115.26}, "sites": [["Cd", "4e", 0, 0.463, 0.25], ["In", "4a", 0, 0, 0], ["F", "4e", 0, 0.1045, 0.25], ["F", "8f", 0.0231, 0.3055, 0.9687], ["F", "8f", 0.2426, 0.0422, 0.632]], "relaxed_in": "r²SCAN", "starting_structure": "a calculated one from the Alexandria database"}, "ground_state": {"method": "r²SCAN", "program": "our DFT code", "energy_above_hull_meV_per_atom": 48, "magnetic_order": "none"}, "notes_on_the_results": {"notes": ["The basins leave out 2% of the cell, where the density is under 0.001 electrons per bohr³."]}, "run_times": {"this_property": ["Our DFT code, r²SCAN single point with Bader charges (14 atoms, 192 k-points): 8 s on 16 vCPUs (Intel Xeon)."]}}